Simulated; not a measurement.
{"formula": "YIrAl", "space_group": "Pnma", "property": "vacancy", "of": {"defect": "Ir vacancy", "charge": 0}, "method": {"name": "r²SCAN supercell, relaxed in a fixed cell", "program": "dft", "known_error": "In 25 pure metals the vacancy's energy was 0.3 eV from the measured one on average and up to 1.1 eV off; no alloy or metallic compound was checked, and of magnetic compounds only two oxides, whose O vacancies were 0.3 and 0.9 eV too high."}, "notes": ["It is in a supercell of 48 atoms that repeats every 10.5 Å.", "In the compound the chemical potential of Ir is at most its element's, and wherever it is lower, the vacancy costs less by as much.", "The values leave out spin–orbit coupling."], "structure": {"cell": {"a": 6.872, "b": 4.218, "c": 7.904}, "sites": [["Y", "4c", 0.0313, 0.25, 0.1794], ["Ir", "4c", 0.27, 0.25, 0.8794], ["Al", "4c", 0.1386, 0.25, 0.5603]], "relaxed_in": "r²SCAN", "starting_structure": "a calculated one from the Materials Cloud three-dimensional crystals database, as copied in the data set Massive Atomic Diversity"}, "values": {"formation_energy_with_its_atom_put_in_its_element_eV": 2.54, "the_same_with_no_atom_moved_eV": 2.81, "element_as": "fcc Ir (space group Fm-3m)", "change_of_net_moment_muB": 0.0}, "ground_state": {"method": "r²SCAN", "program": "dft", "energy_above_hull_meV_per_atom": 0, "magnetic_order": "none"}, "notes_on_the_results": {"notes": ["Relaxing moves the nearest atoms: 4 Al by 0.12 Å outwards on average; 5 Y by between 0.03 Å inwards and 0.09 Å outwards.", "A learned potential (PET-OMat) gave DFT its first guess, and found no other low minimum by pushing the atoms around this vacancy."]}, "run_times": {"this_property": ["The learned potential PET-OMat, relaxations of a supercell with a vacancy (47 atoms, 1 defect position): 21 s on 16 vCPUs (Intel Xeon).", "r²SCAN relaxation in a fixed cell, 2 runs (16 k-points): 27 s (48 atoms, 4 steps) and 29 s (47 atoms, 5 steps) on 16 vCPUs (AMD EPYC).", "r²SCAN single point, 5 runs: from 12 s (12 atoms, 768 k-points) to 1.8 min (47 atoms, 192 k-points) on 16 vCPUs (AMD EPYC), summing to 3.6 min.", "r²SCAN single point (12 atoms, 64 k-points): 12 s on 4 vCPUs (AMD EPYC).", "Together these used 79 vCPU-minutes.", "Its runs, timed or not, include those on the perfect crystal, but not any shared ones behind its element's energy."]}}